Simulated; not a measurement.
{"property": "hyperfine couplings of a paramagnetic defect, as ESR and ENDOR would see them", "host": "rutile GeO₂", "formula": "GeO2", "defect": "N on a site of O", "symbol": "N_O", "charge": 0, "spin_S": "1/2", "method": "Every coupling is calculated by DFT, and not measured, in the plane-wave PAW program VASP 6.6.1 (a patched build), with the tensors as in Szász, Hornos, Marsman and Gali (Phys. Rev. B 88, 075202). Each is under its method's name: the screened hybrid HSE06; DD-PBE0, an unscreened hybrid with a share of 1/ε∞ = 0.249 of exact exchange (with ε∞ from r²SCAN in our DFT code); the meta-GGA r²SCAN; or the GGA PBEsol. With less exact exchange a trapped carrier tends to spread further. The cell has 144 sites, on r²SCAN's lattice from our DFT code, with the Γ point alone, a cutoff of 400 eV and the PAW files Ge_d_GW, N and O. The starting structure and the spin came from an earlier search over sites, shapes and spins, in r²SCAN and HSE06 in our DFT code. HSE06 relaxed it at that spin, aiming at forces under 0.05 eV/Å. Each method was then made self-consistent at that one structure and spin, from HSE06's orbitals. The contact term includes VASP's perturbative term for the core's polarisation at N and O, which VASP finds with a GGA's potential in every method. It leaves out the frozen core's polarisation at Ge. The calculation is scalar-relativistic, with no spin–orbit coupling, and so has no g shift and no orbital term. It has no vibrations either. Nuclear spins, moments and abundances are from EasySpin's table, after Stone (IAEA INDC(NDS)-0658 and 0650).", "lab_check": "For nuclei other than transition-metal guests' own, the method passed its check against 73 measured couplings of 45 centres: HSE06's median error in a coupling's size was 7%, with 65 within 30%. DD-PBE0's was 7%, r²SCAN's 10% and PBEsol's 19%. HSE06's median error in 16 measured quadrupole couplings' sizes was 8%, and 58 of 71 centres had the point group of their source's model. Signs weren't checked, and many of the measured values were read from abstracts or from others' tables. Another 8 measured centres have no finished calculation.", "known_error": "In tests in HSE06 on a few centres, the largest coupling of the atom with the most spin changed by up to 7% in a cell twice as large (5 centres, in SiC, AlN, Si₃N₄ and HfO₂), by up to 3% with a higher cutoff and finer grids (9 centres), and by under 1% when relaxed further (10). In the first two of those tests, weaker couplings changed by up to 11% and 6%. All of those were at the Γ point. For five more centres in smaller cells of InGaZnO₄, In₂O₃ and ZnO, three of them at a mean-value point, the higher cutoff and finer grids changed none by over 4%. In narrower gaps the spin reaches further, and the errors are larger: for Se⁺ in Si, in PBEsol, 512 sites on a mesh changed the nearest Si's coupling by about 20%, and a weaker one by over a factor of two. Each PAW file was tested on a few small radicals or free ions, against all-electron X2C in PySCF in the same functional, with the coupling's operator by our own code. Each isotope below has VASP's error in a for the worst test with s-like spin, and for the worst with pure p or d spin, whose a comes from polarisation alone, where there was such a test. Those errors are percentages of the all-electron HSE06 value, and a positive one lies on the side away from zero. With p or d spin, much of r²SCAN's and PBEsol's difference from HSE06 in a is this error in the core's treatment, so b and the atoms' spins compare the functionals more fairly. The field gradients weren't tested in that way. Quadrupole couplings of B, Zn, Ga, Ge and In may be somewhat off. Searching 61 defects again, with three times the random moves, found a lower state at 7 of their 183 stable charges (4%).", "definitions": "Couplings are for H = S·A·I, with the state's whole spin S, and include the sign of the isotope's magnetic moment. The isotropic part a is the contact term. The axial part b is half of the dipolar principal value of largest size, so an axial tensor has a + 2b along its axis and a − b across it. At g = 2, 28.0 MHz splits a line by 1 mT. Vzz is the electric field gradient's principal value of largest size, and η is |Vxx − Vyy|/|Vzz|. In the methods other than HSE06, b and Vzz are from the principal values whose axes lie nearest to HSE06's. An atom's spin is the net spin, in electrons, of all the space that is nearer to it than to any other atom, so a vacancy's is shared among its neighbours. The parts by angular momentum are those within its PAW sphere, which misses much of a diffuse orbital and can take in some of a neighbour's. Places are in Å from the defect's middle. They and the axes are in the Cartesian frame of the primitive cell below. A small v is a vacancy.", "structure_in_HSE06": {"in_words": "One N lies on a 3-fold site of O, with 3 Ge at 1.91 to 1.93 Å and 1 O at 2.47 Å.", "atoms_as_element_x_y_z_spin": ["N 0.00 0.00 0.00 0.90", "Ge -0.88 -0.88 -1.45 -0.01", "Ge -0.88 -0.88 1.45 -0.01", "Ge 1.37 1.37 0.00 -0.01", "O -1.74 -1.74 0.00 0.00"]}, "spin_on_all_atoms_by_element": {"HSE06": {"Ge": -0.02, "N": 0.9, "O": 0.12}, "DD-PBE0": {"Ge": -0.02, "N": 0.9, "O": 0.12}, "r²SCAN": {"Ge": -0.03, "N": 0.88, "O": 0.15}, "PBEsol": {"Ge": -0.02, "N": 0.79, "O": 0.23}}, "isotopes": {"¹⁴N": {"I": "1", "γ/2π_MHz/T": 3.078, "Q_barn": 0.02044, "natural_abundance_percent": 99.632, "tests_on_radicals": {"with s-like spin": {"all_electron_a_in_HSE06_MHz": 127, "VASP's_error_percent": {"HSE06": 2, "r²SCAN": 13, "PBEsol": 5}}, "with pure p spin": {"all_electron_a_in_HSE06_MHz": 26.2, "VASP's_error_percent": {"HSE06": 6, "r²SCAN": 67, "PBEsol": 22}}, "VASP's_error_in_b_in_HSE06_percent": 3}}, "⁷³Ge": {"I": "9/2", "γ/2π_MHz/T": -1.49, "Q_barn": -0.19, "natural_abundance_percent": 7.73, "tests_on_radicals": {"with s-like spin": {"all_electron_a_in_HSE06_MHz": -209, "VASP's_error_percent": {"HSE06": -3, "r²SCAN": -4, "PBEsol": 0}}, "with pure p spin": {"all_electron_a_in_HSE06_MHz": -60.2, "VASP's_error_percent": {"HSE06": -12, "r²SCAN": -18, "PBEsol": 1}}, "VASP's_error_in_b_in_HSE06_percent": -1}}, "¹⁷O": {"I": "5/2", "γ/2π_MHz/T": -5.774, "Q_barn": -0.0256, "natural_abundance_percent": 0.038, "tests_on_radicals": {"with s-like spin": {"all_electron_a_in_HSE06_MHz": -275, "VASP's_error_percent": {"HSE06": 3, "r²SCAN": 15, "PBEsol": 6}}, "with pure p spin": {"all_electron_a_in_HSE06_MHz": -58.8, "VASP's_error_percent": {"HSE06": 5, "r²SCAN": 69, "PBEsol": 19}}, "VASP's_error_in_b_in_HSE06_percent": 2}}}, "about_the_shells": "No symmetry was imposed on the runs. The approximate point group has those of the crystal's operations that keep the nearby atoms within 0.07 Å (0.2 Å in a flexible network, if its bonds match), and the main spins and their couplings within 15%, in HSE06 or on a mesh if one was run. Spins and tensors are averaged over it, since the supercell and its k-point often have less symmetry than the defect. Where they split like nuclei by more than that, the group found is too low. A shell is the nuclei of one element that lie about as far from the defect's middle and whose principal values match within about 5% of the largest, by symmetry or by chance. Its values are their mean, and its place, neighbours and axis are those of one of them. Only the defect's own atoms, those with the most spin and the most strongly coupled are given, and none that lies nearly as close to the defect's image in the next cell. The values are for one frozen structure, whose spin can be gathered on fewer atoms than ESR finds. A real centre that hops or tunnels between like distortions shows their average, and one on another of the host's sites may differ.", "approximate_point_group": "C2v", "shells": [{"nucleus": "¹⁴N", "count": 1, "role": "the defect's own and the one with the most spin in HSE06", "place_Å": "0.00 0.00 0.00", "neighbours": "3 Ge at 1.91 to 1.93 Å", "spin_on_each_atom": {"HSE06": 0.9, "DD-PBE0": 0.9, "r²SCAN": 0.879, "PBEsol": 0.79}, "spin_in_its_sphere_in_HSE06": {"s": 0.024, "p": 0.589}, "isotropic_a_MHz": {"HSE06": 34.3, "DD-PBE0": 34.0, "r²SCAN": 61.0, "PBEsol": 24.1}, "core's_part_of_a_in_HSE06_MHz": -43.3, "axial_b_MHz": {"HSE06": 42.4, "DD-PBE0": 42.4, "r²SCAN": 42.0, "PBEsol": 37.2}, "principal_values_in_HSE06_MHz": [119, -8.35, -7.84], "axis_of_b_in_HSE06": "0.71 -0.71 0.00", "quadrupole_coupling_eQVzz/h_MHz": {"HSE06": 3.89, "DD-PBE0": 3.9, "r²SCAN": 3.69, "PBEsol": 2.94}, "η_in_HSE06": 0.07}, {"nucleus": "⁷³Ge", "count": 2, "place_Å": "-0.88 -0.88 -1.45", "from_the_nearest_atom_with_the_most_spin_Å": 1.91, "neighbours": "5 O at 1.86 to 1.92 Å and 1 N at 1.91 Å", "spin_on_each_atom": {"HSE06": -0.006, "DD-PBE0": -0.006, "r²SCAN": -0.008, "PBEsol": -0.005}, "spin_in_its_sphere_in_HSE06": {"s": -0.006, "p": -0.009, "d": 0.002}, "isotropic_a_MHz": {"HSE06": 19.3, "DD-PBE0": 19.1, "r²SCAN": 18.7, "PBEsol": 17.9}, "axial_b_MHz": {"HSE06": 0.49, "DD-PBE0": 0.49, "r²SCAN": 0.55, "PBEsol": 0.37}, "principal_values_in_HSE06_MHz": [20.2, 18.8, 18.7], "axis_of_b_in_HSE06": "0.55 0.55 0.63", "quadrupole_coupling_eQVzz/h_MHz": {"HSE06": 33.6, "DD-PBE0": 33.6, "r²SCAN": 32.7, "PBEsol": 32.6}, "η_in_HSE06": 0.52}, {"nucleus": "⁷³Ge", "count": 1, "place_Å": "1.37 1.37 0.00", "from_the_nearest_atom_with_the_most_spin_Å": 1.93, "neighbours": "5 O at 1.88 to 1.89 Å and 1 N at 1.93 Å", "spin_on_each_atom": {"HSE06": -0.007, "DD-PBE0": -0.007, "r²SCAN": -0.008, "PBEsol": -0.006}, "spin_in_its_sphere_in_HSE06": {"s": -0.005, "p": -0.009}, "isotropic_a_MHz": {"HSE06": 15.1, "DD-PBE0": 15.0, "r²SCAN": 14.5, "PBEsol": 13.9}, "axial_b_MHz": {"HSE06": 0.45, "DD-PBE0": 0.45, "r²SCAN": 0.51, "PBEsol": 0.33}, "principal_values_in_HSE06_MHz": [16.0, 14.7, 14.6], "axis_of_b_in_HSE06": "0.71 0.71 0.00", "quadrupole_coupling_eQVzz/h_MHz": {"HSE06": -15.2, "DD-PBE0": -15.2, "r²SCAN": -14.8, "PBEsol": -15.0}, "η_in_HSE06": 0.35}, {"nucleus": "¹⁷O", "count": 4, "place_Å": "-2.22 0.49 -1.43", "from_the_nearest_atom_with_the_most_spin_Å": 2.69, "neighbours": "3 Ge at 1.88 to 1.92 Å", "spin_on_each_atom": {"HSE06": 0.018, "DD-PBE0": 0.018, "r²SCAN": 0.02, "PBEsol": 0.026}, "spin_in_its_sphere_in_HSE06": {"s": 0.001, "p": 0.014}, "isotropic_a_MHz": {"HSE06": -6.6, "DD-PBE0": -6.57, "r²SCAN": -7.06, "PBEsol": -4.75}, "core's_part_of_a_in_HSE06_MHz": 2.35, "axial_b_MHz": {"HSE06": -3.39, "DD-PBE0": -3.38, "r²SCAN": -3.89, "PBEsol": -4.6}, "principal_values_in_HSE06_MHz": [-13.4, -3.34, -3.09], "axis_of_b_in_HSE06": "0.90 0.04 0.44", "quadrupole_coupling_eQVzz/h_MHz": {"HSE06": 7.85, "DD-PBE0": 7.84, "r²SCAN": 7.64, "PBEsol": 7.48}, "η_in_HSE06": 0.06}, {"nucleus": "¹⁷O", "count": 1, "place_Å": "-1.74 -1.74 0.00", "from_the_nearest_atom_with_the_most_spin_Å": 2.47, "neighbours": "3 Ge at 1.88 to 1.90 Å", "spin_on_each_atom": {"HSE06": 0.001, "DD-PBE0": 0.001, "r²SCAN": 0.002, "PBEsol": 0.009}, "spin_in_its_sphere_in_HSE06": {"s": -0.001, "p": 0.001}, "isotropic_a_MHz": {"HSE06": 5.46, "DD-PBE0": 5.47, "r²SCAN": 5.79, "PBEsol": 4.74}, "core's_part_of_a_in_HSE06_MHz": 0.29, "axial_b_MHz": {"HSE06": -1.23, "DD-PBE0": -1.23, "r²SCAN": -1.58, "PBEsol": -2.27}, "principal_values_in_HSE06_MHz": [7.29, 6.09, 3.0], "axis_of_b_in_HSE06": "0.71 -0.71 0.00", "quadrupole_coupling_eQVzz/h_MHz": {"HSE06": 7.63, "DD-PBE0": 7.62, "r²SCAN": 7.41, "PBEsol": 7.24}, "η_in_HSE06": 0.07}, {"nucleus": "¹⁷O", "count": 4, "place_Å": "0.49 2.21 1.45", "from_the_nearest_atom_with_the_most_spin_Å": 2.69, "neighbours": "3 Ge at 1.87 to 1.91 Å", "spin_on_each_atom": {"HSE06": 0.01, "DD-PBE0": 0.01, "r²SCAN": 0.012, "PBEsol": 0.019}, "spin_in_its_sphere_in_HSE06": {"p": 0.009}, "isotropic_a_MHz": {"HSE06": -1.71, "DD-PBE0": -1.69, "r²SCAN": -1.94, "PBEsol": -1.11}, "core's_part_of_a_in_HSE06_MHz": 1.5, "axial_b_MHz": {"HSE06": -2.35, "DD-PBE0": -2.35, "r²SCAN": -2.8, "PBEsol": -3.72}, "principal_values_in_HSE06_MHz": [-6.42, 0.81, 0.47], "axis_of_b_in_HSE06": "0.42 0.76 0.50", "quadrupole_coupling_eQVzz/h_MHz": {"HSE06": 7.84, "DD-PBE0": 7.83, "r²SCAN": 7.62, "PBEsol": 7.46}, "η_in_HSE06": 0.11}, {"nucleus": "¹⁷O", "count": 2, "place_Å": "-0.01 -0.02 -2.89", "from_the_nearest_atom_with_the_most_spin_Å": 2.89, "neighbours": "3 Ge at 1.86 to 1.91 Å", "spin_on_each_atom": {"HSE06": -0.003, "DD-PBE0": -0.004, "r²SCAN": -0.004, "PBEsol": -0.003}, "spin_in_its_sphere_in_HSE06": {"p": -0.003}, "isotropic_a_MHz": {"HSE06": 2.63, "DD-PBE0": 2.62, "r²SCAN": 2.92, "PBEsol": 2.26}, "core's_part_of_a_in_HSE06_MHz": -0.42, "axial_b_MHz": {"HSE06": 0.25, "DD-PBE0": 0.25, "r²SCAN": 0.28, "PBEsol": 0.28}, "principal_values_in_HSE06_MHz": [3.13, 2.59, 2.15], "quadrupole_coupling_eQVzz/h_MHz": {"HSE06": 7.85, "DD-PBE0": 7.84, "r²SCAN": 7.67, "PBEsol": 7.6}, "η_in_HSE06": 0.17}, {"nucleus": "⁷³Ge", "count": 1, "place_Å": "-3.08 -3.08 0.00", "from_the_nearest_atom_with_the_most_spin_Å": 4.35, "neighbours": "6 O at 1.88 to 1.91 Å", "spin_on_each_atom": {"HSE06": -0.001, "DD-PBE0": -0.001, "r²SCAN": -0.001, "PBEsol": -0.001}, "spin_in_its_sphere_in_HSE06": {"p": -0.001}, "isotropic_a_MHz": {"HSE06": 1.2, "DD-PBE0": 1.19, "r²SCAN": 1.49, "PBEsol": 1.54}, "axial_b_MHz": {"HSE06": 0.03, "DD-PBE0": 0.03, "r²SCAN": 0.04, "PBEsol": 0.03}, "principal_values_in_HSE06_MHz": [1.26, 1.17, 1.16], "quadrupole_coupling_eQVzz/h_MHz": {"HSE06": 13.9, "DD-PBE0": 13.9, "r²SCAN": 12.8, "PBEsol": 12.4}, "η_in_HSE06": 0.1}], "agreement_between_methods": {"about": "Each is against HSE06. The overlap is 1 − Σ|s − s′|/Σ(|s| + |s′|) over all atoms, and is 1 where their spins are the same. The counts and the mean are over the shells above that have a principal value of 5 MHz or more in HSE06, and the mean is of the changes' sizes, in the principal value whose axis lies nearest to that of HSE06's largest. DD-PBE0 has nearly HSE06's share of exact exchange in this host, so their agreement is little test.", "DD-PBE0": {"overlap_of_the_atoms'_spins": 1.0, "shells_with_the_same_sign_of_a": "6 of 6", "same_strongest_shell": true, "mean_change_in_the_largest_principal_value_percent": 0}, "r²SCAN": {"overlap_of_the_atoms'_spins": 0.97, "shells_with_the_same_sign_of_a": "6 of 6", "same_strongest_shell": true, "mean_change_in_the_largest_principal_value_percent": 11}, "PBEsol": {"overlap_of_the_atoms'_spins": 0.89, "shells_with_the_same_sign_of_a": "6 of 6", "same_strongest_shell": true, "mean_change_in_the_largest_principal_value_percent": 13}}, "host_crystal": {"space_group": "P4_2/mnm", "primitive_cell_Å": ["0.0000 0.0000 2.8701", "4.4116 0.0000 0.0000", "0.0000 4.4116 0.0000"], "supercell_matrix": [[3, 0, 2], [-3, 2, 0], [-3, 0, 2]], "nearest_image_Å": 12.3}, "run_times": ["a rough start in PBEsol or PBEsol+U, an HSE06 relaxation, and the couplings in HSE06 and then in the three other methods, in VASP (144 atoms): 3,978 s on 16 vCPUs (AMD EPYC)."]}